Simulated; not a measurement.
{"formula": "NbCuGa", "space_group": "I4/mmm", "property": "plasma frequency and Fermi velocity", "method": {"name": "r²SCAN", "program": "The DFT code and BoltzTraP2 26.3.1", "known_error": "In our tests on 28 metals, its plasma frequencies missed the measured ones by 13% in the median and were mostly too high, most of all in the magnets Fe and FeSn, at 1.7 and 2.6 times the measured."}, "notes": ["BoltzTraP2 interpolated the bands from 212 irreducible k-points. The sums over the Fermi surface are at 300 K, without spin–orbit coupling. The plasma frequency is Drude's, unscreened. All electrons are taken to have one mean free path λ, which isn't calculated. Correlations that make electrons heavier are left out."], "structure": {"cell": {"a": 3.655, "c": 13.311}, "sites": [["Nb", "4e", 0, 0, 0.175], ["Cu", "4c", 0, 0.5, 0], ["Ga", "4e", 0, 0, 0.3739]], "relaxed_in": "r²SCAN", "starting_structure": "a calculated one from the Alexandria database"}, "values": {"plasma_frequency_eV": 3.81, "rms_fermi_velocity_1e5_m_per_s": 4.49, "resistivity_times_mean_free_path_1e-16_ohm_m2": 15.9, "lowest_plasma_frequency_eV": 3.74, "highest_plasma_frequency_eV": 3.85, "resistivity_times_mean_free_path_along_best_axis_1e-16_ohm_m2": 15.3, "resistivity_times_mean_free_path_along_worst_axis_1e-16_ohm_m2": 16.2}, "ground_state": {"method": "r²SCAN", "program": "dft", "energy_above_hull_meV_per_atom": 65, "magnetic_order": "none"}, "notes_on_the_results": {"notes": ["The plasma frequency is 3.85 eV in the ab plane and 3.74 along c, with a root mean square of 3.81. On their own k-mesh, these sums have 0.41 states per eV and atom at the Fermi level.", "The resistivity times λ is 16.2 × 10⁻¹⁶ Ω m² in the ab plane and 15.3 along c, with a harmonic mean of 15.9.", "The remaining notes are on the crystal's structure and ground state.", "The crystal lies 65 meV per atom above another structure of this formula, one from our own calculations in space group Cmcm."]}, "run_times": {"this_property": ["r²SCAN single point with band energies, 3 runs (6 atoms, 512 k-points): from 11 s (bands at 87 k-points) to 40 s (bands at 320 k-points) on 4 vCPUs (Intel Xeon), summing to 67 s.", "BoltzTraP2, band interpolation and Boltzmann transport, 2 runs (6 atoms, 5 bands): 4 s (87 irreducible k-points) and 5 s (212 irreducible k-points) on 4 vCPUs (AMD EPYC).", "Together these used 5.1 vCPU-minutes."]}}